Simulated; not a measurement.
{"formula": "Pb7Bi4Se13", "space_group": "C2/m", "property": "an insulator's optical gap, which is its quasiparticle gap less the exciton's binding", "method": {"name": "G₀W₀ with the Wannier–Mott model, starting from the crystal as relaxed in r²SCAN+rVV10", "program": "dft", "as_run": ["Optical gap by G₀W₀, with the Wannier–Mott model in place of the Bethe–Salpeter equation, in the DFT code, from r²SCAN's states on its structure from r²SCAN+rVV10. Spin–orbit coupling, phonons and the ions' screening are left out."], "by_quantity": ["optical gap: G₀W₀ and the Wannier–Mott model, for the lowest exciton, which may be dark or indirect; with the binding by the Wannier–Mott model"], "in_general": "The lowest singlet exciton's binding energy is taken off G₀W₀'s gap from r²SCAN, which copper can make 1 eV too low. Spin–orbit coupling, phonons and the ions' screening are left out. The result missed 45 measured optical gaps above 3 eV by 0.4 eV on average, against HSE06's 0.8. It was 0.3 eV too high in d⁰ and f⁰ oxides under 5 eV, probably partly because our basis is incomplete, and averaged 0.3 too low above 5 eV. The DFT code calculates the quasiparticle levels and solves the equation. Our own scripts extrapolate both in k-points and basis, subtract the binding from the gap, and use the Wannier–Mott formula for an exciton that is too wide.", "caveats": ["No parameter was fitted to measurement, but r²SCAN is G₀W₀'s usual start here because it came nearest to measured gaps in tests, which may have included this crystal.", "The real crystal has Pb and Bi partly mixed. This is an ordered model of it."]}, "notes": ["Optical gap by G₀W₀, with the Wannier–Mott model in place of the Bethe–Salpeter equation, in the DFT code, from r²SCAN's states on its structure from r²SCAN+rVV10. Spin–orbit coupling, phonons and the ions' screening are left out."], "structure": {"cell": {"a": 14.072, "b": 4.229, "c": 23.654, "beta": 96.79}, "sites": [["Pb", "2a", 0, 0, 0], ["Pb", "4i", 0.1472, 0, 0.5414], ["Pb", "4i", 0.2611, 0, 0.2844], ["Pb", "4i", 0.4799, 0, 0.163], ["Bi", "4i", 0.2571, 0, 0.9138], ["Bi", "4i", 0.4407, 0, 0.6234], ["Se", "2d", 0, 0.5, 0.5], ["Se", "4i", 0.0784, 0, 0.6518], ["Se", "4i", 0.1207, 0, 0.1178], ["Se", "4i", 0.1514, 0, 0.8071], ["Se", "4i", 0.2082, 0, 0.408], ["Se", "4i", 0.3672, 0, 0.0402], ["Se", "4i", 0.3834, 0, 0.7314]], "relaxed_in": "r²SCAN+rVV10", "starting_structure": "a calculated one from the Materials Project"}, "values": {"optical_gap_by_G₀W₀_and_the_Wannier–Mott_model_in_eV": "0.97 (with the binding by the Wannier–Mott model)", "energy_of_the_lowest_direct_exciton_by_G₀W₀_and_the_Wannier–Mott_model_in_eV": 0.97, "excess_of_the_least_direct_gap_over_the_band_gap_by_G₀W₀_before_the_exciton_in_eV": 0, "binding_energy_of_the_exciton_that_the_optical_gap_counts_in_eV": "0.01 (by the Wannier–Mott model)", "band_gap_by_G₀W₀_before_the_exciton_in_eV": 0.98, "is_found_to_have_a_dark_or_weak_lowest_exciton_with_no_bright_line_within_0.4_eV_(counted_as_no_if_its_brightness_isn't_calculated)": false}, "notes_on_the_results": {"notes": ["Band gap by G₀W₀: 0.98 eV, direct, at the zone-boundary point k = (1, 0, −0.5). Here k is in the reciprocal axes of the conventional cell.", "The bands' curvature at r²SCAN's least direct gap suggests an exciton with a radius of 59 Å, too wide for the equation's k-meshes, so the equation wasn't tried. The Wannier–Mott model stands in, with r²SCAN's masses and an electronic permittivity of 16.16 by perturbation theory. It gives a binding energy of 0.01 eV. The exciton's brightness isn't calculated.", "Optical gap: 0.97 eV, with a numerical error of about 0.09 eV.", "Spin–orbit coupling narrows r²SCAN's gap by 0.58 eV, which isn't included."], "on_the_method": {"caveats": ["The bands' curvature at r²SCAN's least direct gap suggests an exciton with a radius of 59 Å, too wide for the equation's k-meshes, so the equation wasn't tried. The Wannier–Mott model stands in, with r²SCAN's masses and an electronic permittivity of 16.16 by perturbation theory. It gives a binding energy of 0.01 eV."], "uncertainty_of_the_calculation": {"optical gap": "0.09 eV"}}}, "run_times": {"this_calculation": ["G₀W₀@r²SCAN quasiparticle energies with their ground state, 3 runs (24 atoms): from 24 s (3 k-points, 1,770 bands, 100 eV screening cutoff) to 47 s (5 k-points, 1,770 bands, 100 eV screening cutoff) on 16 vCPUs, summing to 1.9 min.", "G₀W₀@r²SCAN quasiparticle energies with their ground state, 3 runs (24 atoms): from 67 s (3 k-points, 3,591 bands, 165 eV screening cutoff) to 5.7 min (3 k-points, 6,880 bands, 260 eV screening cutoff) on 60 vCPUs (AMD EPYC), summing to 8.0 min.", "r²SCAN+rVV10 single point with band energies (24 atoms, 40 k-points, bands at 3 k-points): 14 s on 16 vCPUs (Intel Xeon).", "r²SCAN single point (24 atoms, 20 k-points): 25 s on 4 vCPUs (AMD EPYC).", "r²SCAN single point (24 atoms, 80 k-points): 26 s on 16 vCPUs (AMD EPYC).", "r²SCAN single point with band energies, 6 runs (24 atoms): from 14 s (40 k-points, bands at 11 k-points) to 45 s (40 k-points, bands at 98 k-points) on 16 vCPUs, summing to 2.5 min.", "r²SCAN DFPT permittivity and Born charges with their ground state (24 atoms, 80 k-points, 256-point k-mesh for the field's response in a reduced basis): 14 min on 32 vCPUs (AMD EPYC).", "r²SCAN+SOC single point with band energies, 2 runs (24 atoms, 40 k-points): 60 s (with a search for the band edges over many further k-points) and 63 s (bands at 9 k-points) on 16 vCPUs.", "Together these used 17 vCPU-hours."]}}